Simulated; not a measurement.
{"formula": "K2Cu3RhF12", "space_group": "P-1", "property": "magnetic ground state among collinear orders", "method": {"name": "r²SCAN+U (U = 3 eV on Cu)", "program": "dft", "known_error": "It can choose the wrong order, or give one to a crystal that really has none, and on three antiferromagnets of divalent Cu in our tests, r²SCAN with a U made the strongest coupling 1.3 to 1.9 times the measured one. Its competing phases and elements may have used any of our builds. Put on one zero, their energies agreed within 0.13 meV per atom in nine of ten, but about one magnetic run in fifty ended in another state."}, "notes": ["The moments are spins alone, and a site's is that within a sphere whose radius is about 0.4 of its atom's shortest bond. That holds only a third to three quarters of a 4d or 5d ion's spin.", "A label such as Cu1 counts that element's sites, in the structure's order.", "Where Cu is beyond divalent, the gap and the moments can be false: r²SCAN with a U gave both to LaCuO₃, whose films are paramagnetic metals (Wang et al., arXiv:2504.07369, 2025).", "With a U, an order of the d orbitals can distort a crystal far more than it really does."], "caution": "Some of these results are doubtful; see the notes after them.", "structure": {"cell": {"a": 6.429, "b": 7.012, "c": 7.676, "alpha": 63.18, "beta": 66.14, "gamma": 62.92}, "sites": [["K", "2i", 0.4445, 0.3694, 0.2858], ["Cu", "1a", 0, 0, 0], ["Cu", "1c", 0, 0.5, 0], ["Cu", "1d", 0.5, 0, 0], ["Rh", "1b", 0, 0, 0.5], ["F", "2i", 0.1114, 0.6831, 0.0451], ["F", "2i", 0.1126, 0.6803, 0.6643], ["F", "2i", 0.1668, 0.9079, 0.2646], ["F", "2i", 0.2817, 0.0284, 0.4909], ["F", "2i", 0.3179, 0.0041, 0.855], ["F", "2i", 0.3319, 0.3108, 0.9723]], "relaxed_in": "r²SCAN+U (U = 3 eV on Cu)", "starting_structure": "a calculated one from the Alexandria database"}, "values": {"magnetic_order": "ferrimagnetic", "kind_of_order_is_decided_in_this_method": false, "net_moment_μB_per_formula_unit": 2.0, "magnetisation_T": 0.088, "site_moments_μB": {"Cu1": 0.8, "Cu3": 0.8, "Cu2": -0.8, "Rh": 0.56, "F5": 0.1, "F4": 0.08, "F3": 0.04}, "list_of_orders": [{"order": "the ground state's order (spins opposed in none of the Cu1–Cu3 pairs at 3.21 Å, all of the Cu1–Cu2 pairs at 3.51 Å, all of the Cu2–Cu3 pairs at 3.52 Å, none of the Cu1–Rh pairs at 3.84 Å and all of the Cu2–Rh pairs at 3.86 Å)", "energy_meV_per_magnetic_atom": -13.1}, {"order": "spins opposed in none of the Cu1–Cu3 pairs at 3.21 Å, all of the Cu1–Cu2 pairs at 3.51 Å, all of the Cu2–Cu3 pairs at 3.52 Å, all of the Cu1–Rh pairs at 3.84 Å and none of the Cu2–Rh pairs at 3.86 Å", "energy_meV_per_magnetic_atom": -10.4}, {"order": "spins opposed in half of the Cu1–Cu3 pairs at 3.21 Å, half of the Cu1–Cu2 pairs at 3.51 Å, all of the Cu2–Cu3 pairs at 3.52 Å, all of the Cu1–Rh pairs at 3.84 Å and half of the Cu2–Rh pairs at 3.86 Å", "energy_meV_per_magnetic_atom": -8.4}, {"order": "spins opposed in all of the Cu1–Cu3 pairs at 3.21 Å, none of the Cu1–Cu2 pairs at 3.51 Å, all of the Cu2–Cu3 pairs at 3.52 Å, all of the Cu1–Rh pairs at 3.84 Å and all of the Cu2–Rh pairs at 3.86 Å", "energy_meV_per_magnetic_atom": -7.3}, {"order": "parallel spins", "energy_meV_per_magnetic_atom": 0}, {"order": "Cu opposed to Rh (spins opposed in none of the Cu1–Cu3 pairs at 3.21 Å, none of the Cu1–Cu2 pairs at 3.51 Å, none of the Cu2–Cu3 pairs at 3.52 Å, all of the Cu1–Rh pairs at 3.84 Å and all of the Cu2–Rh pairs at 3.86 Å)", "energy_meV_per_magnetic_atom": 1.6}]}, "ground_state": {"method": "r²SCAN+U", "program": "dft", "energy_above_hull_meV_per_atom": 15}, "notes_on_the_results": {"notes": ["By their coarse meshes of k-points, the list's energies can be several meV off.", "The crystal's relaxation began in space group R-3m with 18 atoms in the primitive cell, and didn't keep that symmetry.", "The magnetic order is undecided, since the orders that were compared may have ended in different structures or states. The values are for the one that ends lowest. Spins are parallel out to 3.21 Å, and opposed in all of the Cu1–Cu2 pairs at 3.51 Å and in all of the Cu2–Cu3 pairs at 3.52 Å.", "This is the lowest state found from 23 collinear starts. The list's distances and energies, per Cu or Rh atom, are from rougher runs with fewer k-points, on one structure close to the final one. The comparison of the orders puts this state 15.1 meV per Cu or Rh atom below parallel spins. The list leaves out further states, from −5.8 up.", "Parallel spins gain 120 meV per Cu or Rh atom over the state to which they first led, and 43 over their best final run, in a state that another run of the search reached, and that their final run lacks. The comparison of the orders is with that run. So the difference isn't counted as a coupling of the spins, and parallel ones may lie lower still.", "The electrons with a U may settle in several states, and this is the lowest that a search found in this cell. The orbitals with a U have less symmetry than the starting structure, and the atoms were free to follow.", "The crystal has moments on Rh, which has no U, and in our tests on such compounds the gap in r²SCAN+U was typically a third of HSE06's.", "The ground state leaves out spin–orbit coupling, which is strong on Rh, and can change or remove the moments, and with them the order and any gap."]}}